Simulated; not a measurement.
{"formula": "TeSe2", "space_group": "C2/m", "property": "band gap", "method": {"name": "HSE06, without phonons or spin–orbit coupling, but for the values that name the coupling", "program": "dft", "known_error": "In our tests on 150 semiconductors to which it gave 1 to 4 eV, HSE06 missed the measured gap by 0.3 eV on average, and was up to about 1 eV too narrow in ionic ones."}, "notes": ["HSE06's band edges were sought on its k-mesh, at points where the ground state's bands lie at or near their edges, and where its own levels pointed to a narrower gap. So a place that symmetry doesn't fix is usually taken from those bands, and is only rough.", "The change that spin–orbit coupling makes to the gap is from HSE06 made self-consistent with it.", "Coordinates of k are in the reciprocal axes of the conventional cell."], "values": {"band_gap_eV": 1.17, "gap_type": "indirect", "valence_top_at": "near k = (0.85, 0.17, −0.27)", "conduction_bottom_at": "near k = (0.64, 0, 0.31)", "least_direct_gap_eV": 1.59, "least_direct_gap_at": "near k = (0.98, 0.25, −0.48)", "band_gap_with_spin_orbit_eV": 1.16, "least_direct_gap_with_spin_orbit_eV": 1.57}, "structure": {"cell": {"a": 10.18, "b": 3.925, "c": 5.105, "beta": 109.18}, "sites": [["Te", "2a", 0, 0, 0], ["Se", "4i", 0.4044, 0, 0.5841]], "relaxed_in": "r²SCAN+rVV10", "starting_structure": "a calculated one from the Alexandria database"}, "ground_state": {"method": "r²SCAN+rVV10", "program": "dft", "energy_above_hull_meV_per_atom": 58, "band_gap_eV": 0.82, "band_gap_with_spin_orbit_eV": 0.81, "magnetic_order": "none"}, "notes_on_the_results": {"notes": ["The remaining notes are on the crystal's structure and ground state.", "The crystal lies 58 meV per atom above another structure of this formula, one from the Materials Project in space group C2, whose strongest bonds, judged by their lengths, form chains."]}, "run_times": {"this_property": ["HSE06 single point with band energies, 2 runs (3 atoms): 7 s (50 k-points, bands at 3 k-points) and 16 s (243 k-points, bands at 8 k-points) on 16 vCPUs (AMD EPYC).", "HSE06+SOC single point with band energies (3 atoms, 50 k-points, bands at 3 k-points): 26 s on 16 vCPUs (AMD EPYC).", "Together these used 13 vCPU-minutes."]}}